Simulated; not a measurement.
{"formula": "V3RhIr2", "space_group": "P4/mmm", "property": "orbital make-up of the electronic states", "method": {"name": "r²SCAN, with Löwdin's projections of the states", "program": "our DFT code", "known_error": "In our tests on 61 crystals, our DFT code and VASP agreed within 0.05 eV on a centre and 1 point on a share nine times in ten, but another choice of orbitals often changes a share by 10 to 60% of itself, and typically moves a centre by 0.1 eV, or by 0.3 for an early metal's d and 0.7 for a metal's p."}, "notes": ["Our DFT code projects the states on free atoms' orbitals, made orthogonal by Löwdin's method, and our own script averages over energy, so counts and shares are approximate.", "A shell's centre is the mean energy of the middle 80% of its filled states, over all its element's atoms, and its marks are the means around their 10% and 90% points. Its count includes its share of the bonds, so a formally empty shell has one too.", "Energies are from the Fermi level, and states are counted down to −12 eV, or −17 for V 3d. A shell may have gaps between its marks, so its centre is a mean and needn't be a level. Weight in a distant band can pull a mark far out, and the centre too.", "Densities of states are of both spins, and are converged to about 5%, except beside narrow peaks and in dips. Those at the Fermi level are averaged over about 0.1 eV, so beside a steep edge they take in its tail.", "The rest of the states lies in shells that aren't named, such as most elements' outer s, or in no orbital, as between the atoms. Most metals' empty p shells aren't projected on, so their neighbours' counts and shares take in part of that weight.", "These states are calculated without spin–orbit coupling, which would split Ir 5d."], "caution": "The crystal's structure or ground state is in some doubt; see the notes after the results.", "values": {"filled_shells": {"V 3d": {"electrons_per_atom": 3.8, "centre_eV": -2.2, "lower_mark_eV": -5.1, "upper_mark_eV": -0.3}, "Rh 4d": {"electrons_per_atom": 8.3, "centre_eV": -3.2, "lower_mark_eV": -4.9, "upper_mark_eV": -1.2}, "Ir 5d": {"electrons_per_atom": 7.9, "centre_eV": -3.65, "lower_mark_eV": -5.6, "upper_mark_eV": -1.3}}, "states_at_the_fermi_level_per_eV_per_atom": 0.86, "mean_states_per_eV_per_atom_in_ranges_from_the_fermi_level": {"−1.5 to 0 eV": 0.98, "−0.3 to 0 eV": 0.92, "0 to 0.3 eV": 0.82, "0 to 1.5 eV": 1.15}, "shares_at_the_fermi_level_percent": {"V 3d": 69, "Ir 5d": 14, "Rh 4d": 7, "the rest": 9}, "states_at_the_fermi_level_per_eV_per_atom_of_its_element": {"V 3d": 1.19, "Rh 4d": 0.37, "Ir 5d": 0.36}}, "structure": {"cell": {"a": 2.752, "c": 10.831}, "sites": [["V", "1a", 0, 0, 0], ["V", "2g", 0, 0, 0.3331], ["Rh", "1d", 0.5, 0.5, 0.5], ["Ir", "2h", 0.5, 0.5, 0.1693]], "relaxed_in": "r²SCAN", "starting_structure": "a calculated one from the Alexandria database"}, "ground_state": {"method": "r²SCAN", "program": "our DFT code", "energy_above_hull_meV_per_atom": 49, "magnetic_order": "ferromagnetic", "kind_of_order_is_decided_in_this_method": false}, "notes_on_the_results": {"notes": ["Within 1.5 eV of the Fermi level the density of states, per eV and atom and averaged over about 0.1 eV, is highest (1.59) at the upper end of that range. Within 1.5 eV of the Fermi level it is lowest (0.81) at +0.20 eV.", "The remaining notes are on the crystal's structure and ground state.", "The magnetic order is undecided, since the lowest states are too close to rank with confidence. DFT often gives a metal weak moments that the real one lacks, so this one's may not be real."]}, "run_times": {"this_property": ["Our DFT code, r²SCAN single point with density of states, 2 runs (6 atoms, 3,456-point k-mesh for the density of states, spin-polarised): 32 s (676 k-points) and 39 s (1,805 k-points) on 16 vCPUs (AMD EPYC)."]}}